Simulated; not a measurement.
{"formula": "Li6TeO6", "space_group": "R-3", "property": "lattice thermal conductivity", "of": {"temperature_K": 600}, "method": {"name": "the phonons' Boltzmann equation with three-phonon, four-phonon and isotope scattering, and wave-like tunnelling between branches, on forces from r²SCAN", "program": "The DFT code, phono3py 4.13 and FourPhonon 1.3, with our own scripts for the force constants", "known_error": "In our tests near 300 K, some in PBEsol, crystals that were too anharmonic for this method or had imaginary modes came out at 0.3 to 4 times the measured value."}, "notes": ["Wavevectors q are in the reciprocal axes of the conventional cell.", "The values leave out spin–orbit coupling.", "The remaining notes are on the crystal's structure and ground state.", "The gap in r²SCAN is typically 20 to 30% too narrow, by our tests."], "caution": "Some of these results are doubtful; see the notes after them.", "structure": {"cell": {"a": 7.889, "c": 6.96}, "sites": [["Li", "18f", 0.0272, 0.2685, 0.6731], ["Te", "3a", 0, 0, 0], ["O", "18f", 0.0642, 0.225, 0.1592]], "relaxed_in": "r²SCAN", "starting_structure": "a measured one from the Crystallography Open Database"}, "values": {"conductivity_W_per_m_K": null}, "ground_state": {"method": "r²SCAN", "program": "dft", "energy_above_hull_meV_per_atom": 0, "magnetic_order": "none"}, "notes_on_the_results": {"notes": ["The conductivity isn't settled, since at 600 K the calculated widths of its phonons are on average 15.0% of their frequencies, and we trust this perturbation theory only up to 8%. Without four-phonon scattering, whose calculated rates are unsure once they are so high, the mean width would be 9.1%. The fitted force constants give no imaginary phonon.", "The solution itself came to 2.32 W/(m K), as a mean over directions. That and the figures below may be far off, and count as no values. In our tests, crystals that were too anharmonic mostly came out at 0.4 to 0.9 times their measured conductivities, but CuI at 4 times. The force constants were fitted to the forces in 108 randomly displaced supercells, with Born charges found by perturbation theory with r²SCAN.", "By direction, the solution came to 2.41 W/(m K) in the plane of a and b, and 2.15 along c.", "The heat capacity is 3.93 MJ/(m³ K). In displacements as large as classical thermal motion's, the cubic forces are 24% of the harmonic ones. The strongest bonds set that figure, which says little of a loosely held atom. Over all the modes, most of which carry little heat, the phonons' widths are on average 15.0% of their frequencies, and would be 9.1% without four-phonon scattering. Four-phonon collisions make 35% of the scattering of those that carry the heat.", "Half of the heat is carried by phonons below 72 cm⁻¹, and nine tenths below 385, in a spectrum that reaches 765. Half is carried by free paths of over 6.4 nm, in modes that hold 0.50% of the heat capacity. Half is carried by phonons that are faster than 4.3 km/s, and half by those that live longer than 1.4 ps. These medians follow whichever modes still carry the heat, so more scattering can raise them.", "By frequency, in steps of 100 cm⁻¹ from zero, the shares of the heat are 69, 14, 2, 4, 4 and 2%, with 4% above 600. By branch, counted from the lowest at each wavevector, the first 6 carry 22, 45, 15, 1, 1 and 1%, and the other 33 together 16%.", "These are the 8 modes with the largest shares of the heat on this mesh of 525 wavevectors, each with its number of equivalent wavevectors, its frequency, speed and lifetime, and their joint share: branch 2 at q = (1/5, 0, 0), ×6, 40 cm⁻¹, 5.5 km/s, 10 ps, 17.5%; branch 3 at q = (1/5, 0, 0), ×6, 60 cm⁻¹, 6.2 km/s, 1.9 ps, 4.1%; branch 1 at q = (1/5, 0, 0), ×6, 31 cm⁻¹, 4.7 km/s, 2.8 ps, 3.5%; branch 1 at q = (0, 1/5, 1/7), ×6, 49 cm⁻¹, 4.5 km/s, 3.8 ps, 3.3%; branch 2 at q = (1/5, 0, 1/7), ×6, 41 cm⁻¹, 3.6 km/s, 5.1 ps, 2.8%; branch 2 at q = (0, 1/5, 1/7), ×6, 53 cm⁻¹, 5.9 km/s, 1.8 ps, 2.8%; branch 2 at q = (2/5, −1/5, 1/7), ×6, 79 cm⁻¹, 5.0 km/s, 2.2 ps, 1.9%; branch 3 at q = (0, 0, 1/7), ×2, 36 cm⁻¹, 5.2 km/s, 5.4 ps, 1.8%. The modes nearest Γ also stand for the longer waves that the mesh misses, so their shares, and those of the lowest frequencies, depend on the mesh. The four-phonon rates are sampled at random, so the lifetime and share of a mode that is scattered mostly that way can be far off.", "It would be 39% higher without four-phonon scattering, the same with one isotope of each element, and the same by relaxation times. Tunnelling between modes gives 41% of it, or 0.95 W/(m K), which is left out of the shares of the heat above. Our own correction for the longest sound waves, which phono3py's mesh samples poorly, gives 11% of the conductivity. In grains of 100 nm, whose walls scatter every phonon, it is 2.12 W/(m K), or 91% as much. That includes 0.94 W/(m K) of tunnelling, which was calculated again with the walls' scattering added to the modes' widths. Of the heat in those grains, tunnelling aside, half is carried below 78 cm⁻¹ and nine tenths below 420, and the lowest three branches carry 78%. With tunnelling, the conductivity within such a grain is 2.19 W/(m K) along a, 2.19 along b and 2.00 along c. Tunnelling isn't calculated again for the mean values without four-phonon scattering and with one isotope of each element, but is held at 0.95 W/(m K).", "By the fitted force constants, the lowest optical mode at Γ is 122 cm⁻¹, moving the atoms mostly perpendicular to c, with 53% of its kinetic energy on O and 47% on Li; and the lowest mode of the waves that double the cell, at q = (1/2, 0, 1/2), is 61 cm⁻¹, moving the atoms mostly perpendicular to c, with 51% of its kinetic energy on Te, 37% on O and 12% on Li. A mode can be low because its atoms are heavy, so these shares needn't show which atom is held most loosely.", "At 600 K its phonons are strongly damped. Heat then also shifts their frequencies, which is left out, and can change the value by a third or more.", "A separate calculation of its harmonic spectrum, by frozen waves, found no imaginary mode at its own wavevectors.", "The remaining notes are on the crystal's structure and ground state.", "Learned potentials relaxed some other structures of this formula and put them higher, and DFT didn't calculate them, so one may still be lower."]}, "run_times": {"this_property": ["Drawing of randomly displaced supercells: 2 s on 4 vCPUs (Intel Xeon).", "r²SCAN single point, 42 runs: from 4 s (65 atoms, 2×2×2 k-mesh) to 10 s (65 atoms, 9 k-points) on 16 vCPUs (AMD EPYC), summing to 5.1 min.", "r²SCAN single point, 70 runs: from 7 s (39 atoms, 2×2×2 k-mesh) to 19 s (65 atoms, 6 k-points) on 4 vCPUs (AMD EPYC), summing to 15 min.", "r²SCAN DFPT permittivity and Born charges with their ground state (13 atoms, 100 k-points, further k-points of its own for the field's response): 10 s on 16 vCPUs (AMD EPYC).", "phono3py and FourPhonon, phonon Boltzmann transport with three-phonon scattering and randomly sampled four-phonon processes, after a fit of force constants to given forces (13 atoms, 525 three-phonon q-points): 4.6 min on 16 vCPUs (AMD EPYC).", "Together these used 3.6 vCPU-hours."]}}